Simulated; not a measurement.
{"formula": "ZnWO4", "space_group": "P2/c", "property": "the optical frequencies, with the atoms that move in each", "method": {"name": "lattice dynamics at Γ, starting from the crystal as relaxed in r²SCAN0", "program": "our DFT code", "run_in": "r²SCAN0", "as_run": ["Our DFT code calculated the vibrations at Γ by perturbation theory in r²SCAN0, for the relaxed crystal. The force constants come from a coarser k-mesh than usual, and are corrected by the change that r²SCAN shows between the two."], "in_general": "The harmonic frequencies at the zone centre of the primitive cell are calculated in the ground state's own method and magnetic order, for a metal or an insulator. They leave out the longitudinal shift, anharmonicity and the rest of the zone, so they can't show that a crystal is stable. Against 15 or more crystals' measurements, r²SCAN's and HSE06's highest frequency was typically 2 or 3% off, more if soft. Our DFT code gives the force constants, or VASP the forces on displaced atoms, from which our own scripts take them. The scripts impose the crystal's symmetry and the acoustic sum rule, and find the modes."}, "notes": ["Our DFT code calculated the vibrations at Γ by perturbation theory in r²SCAN0, for the relaxed crystal. The force constants come from a coarser k-mesh than usual, and are corrected by the change that r²SCAN shows between the two."], "values": {"lowest_optical_vibration_at_Γ_in_cm⁻¹": 91, "highest_vibration_at_Γ_without_the_longitudinal_shift_in_cm⁻¹": 951}, "structure": {"cell": {"a": 4.661, "b": 5.692, "c": 4.886, "beta": 90.59}, "sites": [["Zn", "2e", 0, 0.181, 0.25], ["W", "2f", 0.5, 0.6833, 0.25], ["O", "4g", 0.2451, 0.1248, 0.598], ["O", "4g", 0.2845, 0.3944, 0.0627]], "relaxed_in": "r²SCAN0", "starting_structure": "a measured one from the Crystallography Open Database"}, "notes_on_the_results": {"notes": ["Optical vibrations at Γ in cm⁻¹, each with the element that has the largest share of its kinetic energy: 91 (77% W), 127 (63% Zn), 146 (52% Zn), 150 (75% Zn), 159 (79% Zn), 174 (75% Zn), 183 (76% Zn), 198 (74% O), 200 (55% W), 250 (83% O), 267 (86% O), 284 (42% W), 288 (66% O), 289 (98% O), 327 (99% O), 334 (96% O), 355 (87% O), 357 (98% O), 370 (92% O), 428 (98% O), 447 (100% O), 472 (98% O), 529 (98% O), 532 (96% O), 566 (100% O), 568 (90% O), 681 (96% O), 691 (98% O), 734 (96% O), 784 (89% O), 810 (91% O), 908 (99% O), 951 (97% O). In a polar crystal these are the transverse frequencies.", "Each element's frequency in cm⁻¹, if one of its atoms moved in every primitive cell, all in step, with the other atoms held, as a root mean square over sites and directions: Zn 175, W 265 and O 537. The root mean square of all the frequencies at Γ, with the three acoustic ones as zero, is 457 cm⁻¹."]}, "run_times": {"this_calculation": ["Our DFT code, r²SCAN0 DFPT Γ-point phonons with their ground state (12 atoms, 36 k-points): 18 min on 16 vCPUs (Intel Xeon).", "Our DFT code, r²SCAN DFPT Γ-point phonons with their ground state, 2 runs (12 atoms): 50 s (36 k-points) and 4.0 min (72 k-points) on 16 vCPUs (Intel Xeon).", "Together these used 6.2 vCPU-hours."]}}